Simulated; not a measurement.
{"series": "Loss of C4H6 from M(acac)(C4H6) as a neutral molecule, in the gas", "what_changes": "the central atom, M", "about": "These values are gathered from the members' own records, and the series may have further members that aren't given here. A pair of members is compared in the methods that have both. The methods disagree on it if two put it in opposite orders, each by more than any stated margin, and it's otherwise too close to tell if one is within that margin. Signs are counted likewise. A percentage is null where the mean size is within the margin. Agreement between methods doesn't show that they're right.", "quantities": [{"quantity": "the reaction's enthalpy at 298 K, in kJ/mol", "methods_and_checks": ["Single points, in Gaussian bases, on PBE0-D3(BJ) structures, with shared vibrational and spin–orbit terms. CCSD(T) is in a triple-zeta basis, with MP2's correction to quadruple zeta. A member may never have been made. The check that follows covers only the members that are marked as within it. On 25 measured binding enthalpies of neutral ligands (mostly CO on transition metals, and amines and ethers on group 13), ωB97M-V is off by a mean of 13 kJ/mol (12%), and misses the marks that were set beforehand."], "members": [{"member": "Co(acac)(C4H6)", "note": "ωB97M-V's reaction energy is 35 kJ/mol below CCSD(T)'s 228 (both electronic), so the main value is unsure. In ωB97M-V, Co(acac)(C4H6) is a mixture of spins (⟨S²⟩ is 2.16, against 2.00 for a pure triplet), and its energy isn't corrected for that. The methods disagree on the spin of Co(acac)(C4H6): the singlet is lower in ωB97M(2). Every value is for the triplet. CCSD(T) is unsure for Co(acac), whose T1 diagnostic is 0.045. The DFT code warned of Co(acac) in CCSD(T) (reference not lowest), so that method's value is less sure. ", "ωB97M-V": 187.9, "PBE0-D3(BJ)": 201.7, "r²SCAN-D4": 231.9, "ωB97M(2)": 218.4, "CCSD(T)": 222.8}, {"member": "Rh(acac)(C4H6)", "note": "ωB97M-V's reaction energy is 42 kJ/mol below CCSD(T)'s 337 (both electronic), so the main value is unsure. In ωB97M-V, Rh(acac) is a mixture of spins (⟨S²⟩ is 0.20, against 0.00 for a pure singlet), and its energy isn't corrected for that. In ωB97M-V the triplet of Rh(acac) is only 6 kJ/mol higher, which is too little to be sure of its spin.", "ωB97M-V": 285.5, "PBE0-D3(BJ)": 304.7, "r²SCAN-D4": 326.2, "ωB97M(2)": 334.2, "CCSD(T)": 327.4}, {"member": "Ir(acac)(C4H6)", "ωB97M-V": 399.7, "PBE0-D3(BJ)": 410.5, "r²SCAN-D4": 407.9, "ωB97M(2)": 430.0, "CCSD(T)": 410.2}], "agreement": {"margin": 4.0, "all methods": {"on_each_member's_sign": {"agree": 3, "disagree": 0}, "on_each_pair's_order": {"agree": 3, "disagree": 0}}, "PBE0-D3(BJ) against ωB97M-V": {"on_each_member's_sign": {"agree": 3, "disagree": 0}, "on_each_pair's_order": {"agree": 3, "disagree": 0}, "mean_difference": 14.6, "mean_absolute_difference_as_percent_of_the_mean_size": 5.0, "mean_absolute_difference_in_changes_between_members_as_percent_of_their_mean_size": 4.0}, "r²SCAN-D4 against ωB97M-V": {"on_each_member's_sign": {"agree": 3, "disagree": 0}, "on_each_pair's_order": {"agree": 3, "disagree": 0}, "mean_difference": 31.0, "mean_absolute_difference_as_percent_of_the_mean_size": 10.6, "mean_absolute_difference_in_changes_between_members_as_percent_of_their_mean_size": 16.9}, "ωB97M(2) against ωB97M-V": {"on_each_member's_sign": {"agree": 3, "disagree": 0}, "on_each_pair's_order": {"agree": 3, "disagree": 0}, "mean_difference": 36.5, "mean_absolute_difference_as_percent_of_the_mean_size": 12.5, "mean_absolute_difference_in_changes_between_members_as_percent_of_their_mean_size": 8.7}, "CCSD(T) against ωB97M-V": {"on_each_member's_sign": {"agree": 3, "disagree": 0}, "on_each_pair's_order": {"agree": 3, "disagree": 0}, "mean_difference": 29.1, "mean_absolute_difference_as_percent_of_the_mean_size": 10.0, "mean_absolute_difference_in_changes_between_members_as_percent_of_their_mean_size": 14.8}}}]}